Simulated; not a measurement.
{"formula": "CeAl2", "space_group": "Fd-3m", "property": "the elastic constants, and the bulk, shear and Young's moduli", "method": {"name": "small strains, starting from the crystal as relaxed in revPBE", "program": "our DFT code", "run_in": "revPBE", "as_run": ["Our DFT code strained the relaxed crystal, in revPBE."], "in_general": "The cell is strained slightly along each independent direction, its atoms are relaxed, and the elastic constants are read from the stresses, in the ground state's own method and magnetic order. The moduli are Hill's means for a dense polycrystal at 0 K. They say how a perfect crystal gives at first, and nothing of when it yields or breaks. Our DFT code, VASP or ABINIT gives the forces and stresses, and our own scripts fit the constants to them. Outside our DFT code they also relax the atoms, and they correct VASP's stress for its cutoff."}, "notes": ["Our DFT code strained the relaxed crystal, in revPBE."], "values": {"bulk_modulus_in_GPa": 69, "shear_modulus_in_GPa": 49, "Young's_modulus_in_GPa": 118}, "structure": {"origin_choice": 2, "cell": {"a": 8.009}, "sites": [["Ce", "8a", 0.125, 0.125, 0.125], ["Al", "16d", 0.5, 0.5, 0.5]], "relaxed_in": "revPBE", "starting_structure": "a measured one from the Crystallography Open Database"}, "notes_on_the_results": {"notes": ["Elastic constants in GPa (atoms relaxed under strains of about 2%): C₁₁ = 148, C₁₂ = 29.9, C₄₄ = 43.0.", "A polycrystal, by Hill's mean: bulk modulus 69.1 GPa, shear modulus 48.8 GPa, Young's modulus 118 GPa, Poisson's ratio 0.21."]}, "run_times": {"this_calculation": ["Our DFT code, revPBE relaxation in a fixed cell for the elastic constants, 3 runs (6 atoms, 12×12×12 k-mesh, spin-polarised): from 10 s (1 step) to 2.1 min (3 steps) on 16 vCPUs, summing to 2.8 min."]}}